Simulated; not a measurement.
{"formula": "GdNbO4", "space_group": "C2/c", "property": "band gap and magnetic moments under pressure", "method": {"name": "r²SCAN, from cells of slightly less and more volume with the shape and atoms relaxed, at 0 K", "program": "dft", "known_error": "In our tests of r²SCAN on nine mostly stiff crystals without moments, the gap's dE/d ln V was on average 1.0 eV from the measured one and its dE/dP 7 meV per GPa, though a soft crystal's error per GPa can be many times that, and those tests say nothing of a magnet's slopes."}, "notes": ["The remaining notes are on the crystal's structure and ground state.", "In a wide-gap oxide of Ti, V, Nb, Ta, Mo or W, the gap in r²SCAN is typically 0 to 15% below the measured edge of absorption, by our tests.", "r²SCAN can choose the wrong magnetic order, or give one to a crystal that really has none."], "values": {"gap_slope_with_pressure_meV_per_GPa": -9.3, "gap_slope_with_log_volume_eV": 1.31, "least_direct_gap_slope_with_log_volume_eV": -1.0, "log_moment_slope_with_log_volume": 0.02, "hydrostatic_bulk_modulus_GPa": 140}, "measured": ["Measured: bulk modulus 164 GPa (powder, high-pressure X-ray diffraction)."], "structure": {"cell": {"a": 7.151, "b": 11.12, "c": 5.127, "beta": 131.62}, "sites": [["Gd", "4e", 0, 0.1286, 0.25], ["Nb", "4e", 0, 0.6072, 0.25], ["O", "8f", 0.1571, 0.2909, 0.6611], ["O", "8f", 0.2444, 0.4674, 0.1968]], "relaxed_in": "r²SCAN", "starting_structure": "a calculated one from the Materials Project"}, "ground_state": {"method": "r²SCAN", "program": "dft", "energy_above_hull_meV_per_atom": 0, "band_gap_eV": 4.14, "magnetic_order": "antiferromagnetic"}, "notes_on_the_results": {"notes": ["With 2% less and more volume (steps of 0.02 in ln V), and the shape and atoms relaxed, in the same magnetic order, the pressure changes by +2.98 and −2.62 GPa, which is a bulk modulus of 140 GPa. Each 1% of volume changes a by 0.42%, b by 0.45% and c by 0.33%, and the angles too.", "The r²SCAN gap changes by −23 meV when squeezed and by +30 meV when stretched, so dE/d ln V is 1.31 eV and dE/dP is −9.3 meV per GPa.", "The least direct gap changes by +20 meV when squeezed and by −20 meV when stretched, so its dE/d ln V is −1.00 eV and its dE/dP is 7.2 meV per GPa.", "The integral of the spin density's size, which is 1.18 μB per atom, changes by −0.04% when squeezed and by +0.04% when stretched, so d ln m/d ln V is 0.02."]}, "run_times": {"this_property": ["r²SCAN relaxation in a fixed cell, 9 runs (12 atoms, 256 k-points, spin-polarised): from 45 s (3 steps) to 5.2 min (7 steps) on 16 vCPUs, summing to 21 min.", "r²SCAN single point with band energies, 3 runs (12 atoms, 256 k-points, bands at 46 k-points, spin-polarised): 23 to 89 s each on 16 vCPUs, summing to 2.3 min.", "Together these used 6.2 vCPU-hours."]}}